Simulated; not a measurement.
{"formula": "Rb2TeO3", "space_group": "C2/m", "property": "relaxed structure and formation energy", "method": {"name": "r²SCAN", "program": "dft", "known_error": "On oxides and halides in our tests, it missed measured formation enthalpies by 0.07 eV per atom and volumes by 1% on average. Its competing phases and elements may have used one too. Put on one zero, their energies agreed within 0.13 meV per atom in nine of ten, but about one magnetic run in fifty ended in another state."}, "notes": ["A learned potential took the relaxation's first steps, and DFT finished it. No distortion of lower symmetry was looked for, except any that an order of spins or orbitals brings, so the crystal may be unstable against one.", "The values with spin–orbit coupling rest on a further run, with no atom moved. All the others leave it out.", "The hull is built from a list of measured and predicted phases of these elements, in the same method. Most of those were relaxed by a learned potential and then loosely by DFT, which in a few left the potential's cell as it was.", "A label such as Rb1 counts that element's sites, in the structure's order.", "The formation energy is relative to bcc Rb, trigonal Te and O₂ molecules.", "A real form can lie above another if it is made at high pressure or temperature. DFT can also misrank two forms, as r²SCAN puts rutile above anatase, and hcp Co above bcc.", "The gap in r²SCAN is typically 20 to 30% too narrow, by our tests."], "values": {"formation_energy_eV_per_atom": -1.601, "energy_above_hull_meV_per_atom": 11, "cohesive_energy_eV_per_atom": 3.65, "band_gap_eV": 3.96, "gap_is_direct": false, "least_direct_gap_eV": 4.1, "density_g_per_cm3": 4.1, "volume_Å3_per_atom": 23.41, "magnetic_order": "none", "formation_energy_with_spin_orbit_eV_per_atom": -1.593, "band_gap_with_spin_orbit_eV": 3.96, "least_direct_gap_with_spin_orbit_eV": 4.09, "dimensions_of_bonding": 3, "is_polar": false, "nearest_neighbours_Å": {"Te–O": 1.85, "Rb–O": 2.78}, "neighbours": {"Rb1": "6 O (2 at 2.87 and 4 at 2.99 Å) [RbO₆ octahedron, angles 74 to 106°]", "Rb2": "6 O (2 at 2.78 and 4 at 2.79 Å) [RbO₆ octahedron, angles 80 to 100°]", "Rb3": "9 O at 3.05 to 3.77 Å, 4 Te (1 at 3.59, 1 at 3.93 and 2 at 3.97 Å) and 3 Rb (1 at 3.90 and 2 at 3.95 Å) [1 more Te at 4.42 Å]", "Te": "3 O (1 at 1.85 and 2 at 1.86 Å) and 6 Rb at 3.59 to 3.97 Å", "O1": "1 Te at 1.85 Å and 5 Rb (2 at 2.78 to 2.87 and 3 at 3.36 to 3.44 Å)", "O2": "1 Te at 1.86 Å and 4 Rb at 2.79 to 3.08 Å"}, "shortest_distances_of_other_pairs_Å": {"Rb–Rb": 3.75}, "lowest_mixture_of_other_formulas": [{"formula": "Rb6Te2O9", "space_group": "C2/c", "share_of_atoms": 0.634, "formation_energy_eV_per_atom": -1.559, "structure_is_from": "the Materials Project"}, {"formula": "Rb2Te2O5", "space_group": "P2_1/c", "share_of_atoms": 0.296, "formation_energy_eV_per_atom": -1.466, "structure_is_by_analogy": true}, {"formula": "Rb5Te3", "space_group": "I4/m", "share_of_atoms": 0.07, "formation_energy_eV_per_atom": -1.169, "structure_is_by_analogy": true}], "energy_above_that_mixture_meV_per_atom": -97}, "measured": ["Measured: volume 22.73 Å³/atom (diffraction)."], "structure": {"cell": {"a": 11.636, "b": 6.448, "c": 7.506, "beta": 93.78}, "sites": [["Rb", "2a", 0, 0, 0], ["Rb", "2c", 0, 0, 0.5], ["Rb", "4i", 0.3187, 0, 0.3663], ["Te", "4i", 0.3353, 0, 0.8452], ["O", "4i", 0.1822, 0, 0.7594], ["O", "8j", 0.1095, 0.2775, 0.2812]], "relaxed_in": "r²SCAN", "before_relaxation": {"source": "a calculated one from the Materials Project", "space_group": "C2/m", "cell": {"a": 11.647, "b": 6.436, "c": 7.512, "beta": 94.94}, "sites": [["Rb", "2a", 0, 0, 0], ["Rb", "2c", 0, 0, 0.5], ["Rb", "4i", 0.3184, 0, 0.3633], ["Te", "4i", 0.3378, 0, 0.8445], ["O", "4i", 0.1818, 0, 0.7696], ["O", "8j", 0.1122, 0.2772, 0.286]]}}, "notes_on_the_results": {"notes": ["The crystal lies 11 meV per atom above another structure of this formula, one built by analogy with a form of K₂TeO₃, in space group P-3. That structure has a formation energy of −1.612 eV per atom and 23.0 Å³ per atom, and is listed with 12 atoms in its primitive cell. On its own mesh of k-points, that structure's gap is 3.9 eV in r²SCAN.", "The relaxed crystal is itself among the listed phases, one from the Materials Project, and the Materials Project or the COD lists a sample in its space group.", "No moments survive from a start with parallel spins.", "The band gap is indirect, from the zone-boundary point k = (0.5, 0.5, −0.5) to a point near k = (0, 0.58, 0). The least direct gap lies at a point near k = (0, 0.58, 0). Here k is in the reciprocal axes of the conventional cell."]}, "run_times": {"relaxation_and_ground_state": ["r²SCAN single point, 3 runs (12 atoms): from 7 s (3×3×3 k-mesh) to 15 s (144 k-points) on 4 vCPUs, summing to 32 s.", "r²SCAN relaxation (12 atoms, 36 k-points, 6 steps): 9 s on 4 vCPUs (AMD EPYC).", "r²SCAN single point with band energies, 3 runs (12 atoms, 36 k-points): from 16 s (bands at 53 k-points) to 24 s (bands at 91 k-points) on 4 vCPUs (Intel Xeon 6975P-C), summing to 56 s.", "r²SCAN+SOC single point with band energies (12 atoms, 3×3×3 k-mesh, bands at 13 k-points): 22 s on 4 vCPUs (Intel Xeon Platinum 8375C).", "Together these used 7.9 vCPU-minutes."]}}